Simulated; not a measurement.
{"property": "capture of carriers at a defect's level", "host": "4H-SiC", "formula": "SiC", "space_group": "P6_3mc", "defect": "Cl on a site of C next to Sc on a site of Si", "symbol": "Cl_C–Sc_Si", "level": "(0/-1)", "lies_on": "the hexagonal site of C and the quasi-cubic site of Si", "method": "Every value is calculated by DFT, and not measured, in our plane-wave PAW DFT code. Each is under its method's name: the screened hybrid HSE06; DD-r²SCAN, which is r²SCAN with a share of 1/ε∞ = 0.151 of unscreened exact exchange; the middle-range hybrid HISS; or plain r²SCAN, whose gap is too narrow. The cell has 160 sites, on r²SCAN's lattice, with a shifted 2×2×2 k-mesh and smooth cutoffs centred on 390 eV (HSE06, DD-r²SCAN, HISS and r²SCAN). Each charge's start came from a search of many sites, shapes and spins in r²SCAN and HSE06, on an earlier build. HSE06 relaxed those starts. To find two states that a downhill path joins, one charge's structure is then given the other charge and relaxed. Each method relaxed both states at those spins, and followed each along the line through the minima, with closed shells kept unpolarised. Lower electronic states were searched for at both minima's structures, and not at the other points. The points take a looser SCF tolerance than the default, which moved a test's energy by under 0.2 meV. Where the carrier leaves its orbital on the defect, the difference of the two curves is extended as a straight line. Levels have Kumagai and Oba's correction (Phys. Rev. B 89, 195205), and count from that method's own band edges. The ions beyond the cell are added, as a second vibration that a point charge displaces, to the relaxation energies, Huang–Rhys factors, light, barriers and cross-sections. Cross-sections follow Alkauskas, Yan and Van de Walle (Phys. Rev. B 90, 075202), on each method's anharmonic curves. All take HSE06's electron–phonon coupling with the bands within 26 meV of the edge, uncorrected for the cell's charge, and a point charge's Sommerfeld factor at HSE06's harmonic mean mass. That analysis is by our own code. There is no spin–orbit coupling, dispersion term, vibrational entropy or narrowing of the gap by vibrations.", "lab_check": {"result": "This kind missed most of the marks that were set before it was compared with measurements. Only its levels passed. The figures are HSE06's, mostly for Si, Ge and GaN, and no gate oxide or silicon nitride was checked.", "levels": "Passed in HSE06 and DD-r²SCAN, and missed in the other two. 55 of 57 were found, and missed by 0.13 eV on average (10% of the gap), and by up to 0.67. DD-r²SCAN's missed by 0.13, HISS's by 0.18 and r²SCAN's by 0.28. Differences within a host missed by 0.14 eV, which is 90% of their mean size, though those over 0.2 eV had the right sign in 93% of pairs. The only three in oxides (Ga₂O₃ and ZnO) were all about 0.4 eV too shallow (34 to 71% of their depth). HSE06's gaps of GaN and AlN are 8% too narrow, and the other hybrids' 5 to 16% too wide. Oxides' gaps may be further off.", "relaxation_energies": "Missed. 20 were too large by 0.17 eV on average (53% of the measured mean), as an offset and not a factor, and the other hybrids' were larger still. In GaN about 0.07 eV of that comes from how the measured ones are defined. Changes within a host were good to 28%, and those over 0.1 eV had the right sign in 96% of pairs. Ten phonon energies were 37% too low, largely as they leave out the ions beyond the cell.", "light": "Missed. All 16 energies were too low, by 0.45 eV on average (17%; DD-r²SCAN's missed by 12% and HISS's by 11%) and by up to 1.3 in ZnO, though changes over 0.2 eV within a host all had the right sign. Ten widths in GaN were within 11% on average, but their order was unreliable.", "cross_sections": "Missed badly. 30 of 44 got a value. The 16 that release under three times their relaxation energy were off by a median factor of 10, and by up to 10⁵. The other 14 were off by a median factor of about 6,000, and by up to 10¹⁰ or more, nearly all too low, as were all 7 at attractive centres.", "barriers": "Missed. The cross-sections' own had a value for only 11, which missed by 0.02 eV on average, or as much as their size. Of the 16 classical barriers on the curves, 8 were under 0.1 eV, and the rest were 0.12 to 2.3 eV. So a high barrier or a small cross-section here doesn't show that the real capture is slow."}, "known_error": "A random sample, of 69 levels of 25 defects, was repeated in HSE06 in a cell about twice as large, at one k-point. In gaps over 2 eV the levels moved by 0.3% of the gap on average, the relaxation energies by 1.5% of their mean and the barriers by 5% of theirs. In narrower gaps those were 1.3%, 7% and 27%, the last mostly in a few cases. Cross-sections typically moved under twofold, but at worst by over 10⁵ (in Ge). By the later, fuller set of those repeats, about one in nine distances between the minima, and one in seven Huang–Rhys factors, moved by 10% or more. Searching 26 crossings in all coordinates changed their barriers by about 20% of their mean, and lowered 5 by over 0.1 eV. In a small cell, VASP's HSE06 repeated 172 sums of the two relaxation energies to 0.3% of their mean in the wider gaps, and to 0.5% in the narrower. In one more it ended in another electronic state, and was 55% higher. A barrier that rests on an extended curve is rough. Searching 61 defects again, with three times the random moves, found a lower state at 7 of their 183 stable charges (4%).", "definitions": "Q is the mass-weighted distance along the straight line from the higher charge's minimum (x = 0) to the lower's (x = 1). A charge's relaxation energy is its energy at the other's structure above its own minimum. Its phonon energy is from the cell's curvature along Q about that minimum, and its Huang–Rhys factor counts the phonons in its relaxation. A barrier on the curves is the least classical energy at which the two states meet, with the carrier at its band's edge. Tunnelling or a crossing off the line can make a real activation energy far lower, and a repulsive centre's field adds to it. Marcus's is (released − λ)²/4λ, for the mean relaxation energy λ, where the two are within twofold. A capture is inverted if it releases more than the final charge's relaxation energy. Light's energies are vertical ones, between the level and that band's edge. They're given where they lie in the gap and both charges keep the carrier on the defect, and don't show that it glows. A width is at half height, for a Gaussian. It takes one vibration along the line for all those in the cell, and so is narrower than they would give wherever soft and stiff ones both take part. A cross-section is for direct capture by many phonons alone, into one final structure, and is the coefficient over √(3kT/m), with the density-of-states mass. It leaves out capture through excited or hydrogen-like states, other vibrations, Auger capture and light, so a real one can be far larger. The carrier is taken to be in its band, though many oxides trap holes by themselves. A host's atom between the sites, with an empty site beside it, has sometimes just swung aside by about 1 Å, with its bonds whole. A small v is a vacancy.", "notes_with_values_in_HSE06_unless_they_name_another_method": ["Some of these results are doubtful; see the notes after them."], "band_gap_eV": {"HSE06": 3.14, "DD-r²SCAN": 3.5, "HISS": 3.68, "r²SCAN": 2.61}, "level_above_valence_band_eV": {"HSE06": 2.74, "DD-r²SCAN": 2.82, "HISS": 3.11, "r²SCAN": 2.25}, "distance_between_the_minima_u½Å": {"HSE06": 1.52, "DD-r²SCAN": 1.58, "HISS": 1.59, "r²SCAN": 1.52}, "longest_move_of_an_atom_Å": {"HSE06": 0.23, "DD-r²SCAN": 0.24, "HISS": 0.25, "r²SCAN": 0.23}, "part_of_each_relaxation_energy_from_ions_beyond_the_cell_eV": 0.09, "states": [{"charge": 0, "net_spin_μB": 0, "structure_in_HSE06": "One Cl lies on a 4-fold site of C, with 3 Si at 2.19 to 2.59 Å and 1 Sc at 2.34 Å. One Sc lies on a 4-fold site of Si, with 3 C at 2.06 to 2.12 Å and 1 Cl at 2.34 Å. Those two atoms are 2.34 Å apart. Of the host's other atoms, these have drawn together: Si–Si from 3.08 to 2.42 Å, Si–Si from 3.08 to 2.49 Å and Si–Si from 3.08 to 2.49 Å.", "relaxation_energy_eV": {"HSE06": 0.67, "DD-r²SCAN": 0.75, "HISS": 0.79, "r²SCAN": 0.62}, "phonon_energy_meV": {"HSE06": 47, "DD-r²SCAN": 49, "HISS": 50, "r²SCAN": 47}, "Huang_Rhys_factor": {"HSE06": 13.0, "DD-r²SCAN": 14.0, "HISS": 15.0, "r²SCAN": 12.0}}, {"charge": -1, "net_spin_μB": 1, "structure_in_HSE06": "One Cl lies 0.34 Å from a 4-fold site of C, with 3 Si at 2.14 to 2.58 Å and 1 Sc at 2.32 Å. One Sc lies on a 4-fold site of Si, with 3 C at 2.06 to 2.13 Å and 1 Cl at 2.32 Å. Those two atoms are 2.32 Å apart. Of the host's other atoms, these have drawn together: Si–Si from 3.08 to 2.42 Å, Si–Si from 3.08 to 2.50 Å and Si–Si from 3.08 to 2.50 Å.", "relaxation_energy_eV": {"HSE06": 0.39, "DD-r²SCAN": 0.52, "HISS": 0.52, "r²SCAN": 0.41}, "phonon_energy_meV": {"HSE06": 43, "DD-r²SCAN": 46, "HISS": 47, "r²SCAN": 42}, "Huang_Rhys_factor": {"HSE06": 7.9, "DD-r²SCAN": 10.0, "HISS": 10.0, "r²SCAN": 8.3}}], "electron_capture": {"reaction": "Cl_C–Sc_Si(0) + e⁻ → Cl_C–Sc_Si(-1)", "centre": "neutral", "energy_released_eV": {"HSE06": 0.4, "DD-r²SCAN": 0.69, "HISS": 0.58, "r²SCAN": 0.36}, "barrier_on_the_curves_eV": {"HSE06": 0.0, "DD-r²SCAN": 0.06, "HISS": 0.0, "r²SCAN": 0.0}, "Marcus's_barrier_eV": {"HSE06": 0.01, "DD-r²SCAN": 0.0, "HISS": 0.0, "r²SCAN": 0.01}, "emitted_light_eV": {"DD-r²SCAN": 0.17, "HISS": 0.05}, "absorbed_light_that_frees_the_carrier_eV": {"HSE06": 1.07, "DD-r²SCAN": 1.43, "HISS": 1.36, "r²SCAN": 0.98}, "doubts_on_the_cross_section": "A value over 1.2e-13 cm² passes what s-wave scattering allows at 300 K, so it only shows that the capture is very fast.", "direct_multiphonon_cross_section_at_300_K_cm²": {"HSE06": 1.3e-13, "DD-r²SCAN": 4.7e-14, "HISS": 1.3e-13, "r²SCAN": 1.7e-13}, "its_range_among_the_hybrids_in_decades": 0.4, "in_HSE06": {"coupling_eV_per_u½Å": 0.15, "coupling_taken_at": "Cl_C–Sc_Si(-1)", "Sommerfeld_factor_at_300_K": 1.0, "coefficient_at_300_K_cm³_per_s": 2.6e-06, "cross_section_cm²": {"150 K": 1.9e-13, "450 K": 1e-13}, "its_activation_energy_near_300_K_eV": -0.01}}, "hole_capture": {"reaction": "Cl_C–Sc_Si(-1) + h⁺ → Cl_C–Sc_Si(0)", "centre": "attractive", "energy_released_eV": {"HSE06": 2.74, "DD-r²SCAN": 2.82, "HISS": 3.11, "r²SCAN": 2.25}, "barrier_on_the_curves_eV": {"HSE06": "not found, as the level stops moving", "DD-r²SCAN": "not found, as the level stops moving", "HISS": "not found, as the level stops moving", "r²SCAN": "not found, as the level stops moving"}, "Marcus's_barrier_eV": {"HSE06": 2.3, "DD-r²SCAN": 1.89, "HISS": 2.3, "r²SCAN": 1.47}, "emitted_light_eV": {"HSE06": 2.07, "DD-r²SCAN": 2.07, "HISS": 2.32, "r²SCAN": 1.63}, "its_width_at_0_K_eV": {"HSE06": 0.45, "DD-r²SCAN": 0.47, "HISS": 0.49, "r²SCAN": 0.37}, "absorbed_light_that_frees_the_carrier_eV": {"HSE06": 3.13, "DD-r²SCAN": 3.33, "HISS": 3.63}, "no_cross_section": "The curves give none."}, "agreement_between_methods": {"the_level_lies": {"in the gap's upper half": "HSE06, DD-r²SCAN, HISS and r²SCAN"}, "the_electron's_capture_is": {"inverted": "HSE06, DD-r²SCAN and HISS", "not inverted": "r²SCAN"}, "the_hole's_capture_is": {"inverted": "HSE06, DD-r²SCAN, HISS and r²SCAN"}, "range_of_λ_among_the_hybrids_as_percent_of_its_mean": 21}, "atoms_in_HSE06": {"orbital_that_takes_the_carrier": "By Löwdin's projections at x = 0.5 and one k-point, which can make like atoms differ, it has 30% on Si2 (mostly p), and 21% on the half of the atoms that is furthest from the defect.", "bonds_and_near_distances_that_change_most_Å_from_0_to_-1": ["Si5–Si2 2.829 → 2.619", "Si2–Si4 2.817 → 2.610", "Si2–Cl1 2.193 → 2.396", "Si2–Si3 2.831 → 2.632", "Si1–Cl1 2.192 → 2.141", "C4–Sc1 3.011 → 2.969"], "columns": "atom | place at x = 0, in Å from the defect's middle | move to x = 1, in Å | moments at x = 0 and 1, in μB | Bader charges likewise", "nearest_atoms": ["Cl1 | 0.98 0.56 -0.33 | 0.05 0.04 0.01 | 0.00 0.03 | -0.89 -0.87", "Sc1 | -0.98 -0.56 0.33 | 0.06 0.05 -0.03 | 0.00 0.01 | 1.79 1.80", "C1 | -0.79 -2.51 -0.32 | 0.00 0.02 0.01 | 0.00 0.00 | -2.76 -2.77", "C2 | -2.57 0.57 -0.32 | 0.00 -0.01 0.01 | 0.00 0.00 | -2.76 -2.77", "C3 | -0.78 -0.45 2.43 | -0.01 -0.01 -0.01 | 0.00 0.00 | -2.75 -2.76", "Si1 | 2.60 -0.63 0.53 | -0.02 0.01 -0.02 | 0.00 0.01 | 2.85 2.86", "Si2 | 0.76 2.57 0.53 | -0.01 0.22 0.08 | 0.00 0.25 | 2.85 2.44", "C4 | -0.87 -0.50 -2.68 | 0.00 0.00 0.01 | 0.00 0.00 | -2.89 -2.90", "Si3 | 2.31 4.93 0.40 | -0.02 -0.02 0.01 | 0.00 0.06 | 2.87 2.85", "Si4 | -0.81 4.91 0.40 | 0.02 -0.02 0.01 | 0.00 0.07 | 2.86 2.84", "Si5 | 0.75 4.03 2.95 | 0.00 -0.01 -0.03 | 0.00 0.07 | 2.85 2.83"]}, "curves_in_HSE06": {"columns": "x | Q in u½Å | the cell's energy in eV above its own minimum, of Cl_C–Sc_Si(0) | of Cl_C–Sc_Si(-1). Brackets mark a point that the curve leaves out, as one charge's electrons are changing their state there or before it, and a dash one that wasn't obtained.", "points": ["-1.83 | -2.78 | 2.637 | –", "-1.40 | -2.12 | 1.429 | (1.750)", "-0.95 | -1.44 | 0.622 | (0.986)", "-0.48 | -0.73 | 0.151 | 0.532", "0.00 | 0.00 | 0.000 | 0.306", "0.25 | 0.38 | 0.038 | 0.207", "0.50 | 0.76 | 0.149 | 0.105", "0.75 | 1.14 | 0.330 | 0.029", "1.00 | 1.52 | 0.576 | 0.000", "1.56 | 2.37 | 1.209 | 0.179", "2.01 | 3.04 | 1.730 | 0.624", "2.47 | 3.75 | (2.388) | (0.958)", "3.76 | 5.70 | – | (4.268)"]}, "host_crystal": {"primitive_cell_Å": ["3.0779 0.0000 0.0000", "-1.5390 2.6655 0.0000", "0.0000 0.0000 10.0772"], "supercell_matrix": [[0, 4, 0], [2, -1, -1], [-5, -2, 0]], "nearest_image_Å": 12.3, "means_over_directions_in_r²SCAN": {"optical_permittivity": 6.64, "static_permittivity": 10.0, "mean_longitudinal_optical_phonon_meV": 121}, "masses_of_one_band_and_valley_in_HSE06": {"electron": {"density_of_states": 0.35, "harmonic_mean": 0.34}, "hole": {"density_of_states": 1.6, "harmonic_mean": 0.68}}}, "notes_on_the_results": {"notes_with_values_in_HSE06_unless_they_name_another_method": ["This Cl_C–Sc_Si(0) lies 0.21 eV above the lowest that was found at that charge, which lies on the quasi-cubic site of C and the quasi-cubic site of Si. The level between the two charges' lowest states, which needs a change of site, is at 2.95 eV from the valence band's edge.", "At the other charge's structure Cl_C–Sc_Si(0) has a lower electronic state than the one whose values are given: by 0.19 eV in r²SCAN (net spin 2 μB).", "In HSE06, DD-r²SCAN, HISS and r²SCAN the level stops moving along the line before it reaches the valence band. An excited state, which an extended curve may follow, or other motions could still take it there, so this doesn't show that holes are captured slowly.", "In HSE06, DD-r²SCAN and HISS the carrier moves to other atoms on the way to the conduction band, and the curves follow it. Its first orbital might give a lower barrier."]}, "run_times": ["HSE06 relaxation and search for lower electronic states in our DFT code, 4 runs (160 atoms): 24 to 30 s each on one H100.", "HSE06 in our DFT code: both charges' relaxations, the points of both curves, and the searches for lower electronic states (160 atoms): 164 s on one H100.", "HSE06 relaxation of the perfect supercell, and band edges in the primitive cell, in our DFT code (160 atoms): 12 s on one H200.", "HSE06 electron–phonon couplings with the band edges in our DFT code (160 atoms): 106 s on one H100.", "DD-r²SCAN in our DFT code: both charges' relaxations, the points of both curves, and the searches for lower electronic states (160 atoms): 262 s on one H100.", "DD-r²SCAN relaxation of the perfect supercell, and band edges in the primitive cell, in our DFT code (160 atoms): 15 s on one H100.", "HISS in our DFT code: both charges' relaxations, the points of both curves, and the searches for lower electronic states (160 atoms): 238 s on one H100.", "HISS relaxation of the perfect supercell, and band edges in the primitive cell, in our DFT code (160 atoms): 33 s on one H200.", "r²SCAN in our DFT code: both charges' relaxations, the points of both curves, and the searches for lower electronic states (160 atoms): 1,267 s on 32 vCPUs (AMD EPYC 9755).", "r²SCAN relaxation of the perfect supercell, and band edges in the primitive cell, in our DFT code (160 atoms): 17 s on 32 vCPUs (AMD EPYC)."]}